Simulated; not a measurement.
{"formula": "SmCrO3", "space_group": "Pnma", "property": "the elastic constants, and the bulk, shear and Young's moduli, in a hybrid", "method": {"name": "small strains in a hybrid, starting from the crystal as relaxed in B3LYP", "program": "dft", "run_in": "B3LYP", "as_run": ["The DFT code strained the relaxed crystal in B3LYP. Its stresses aren't corrected for its coarse k-mesh, since we make no such correction for a magnetic insulator."], "in_general": "The crystal is strained slightly along each independent direction, in the hybrid that relaxed it and its own magnetic order. Each cell's atoms are relaxed on a coarse k-mesh, and r²SCAN's change of stress on a fine one corrects for that, except in a magnetic or correlated insulator, or where a strain nearly closes r²SCAN's gap. The moduli are Hill's means at 0 K. The DFT code relaxes the crystal and each strained cell's atoms, and gives the stresses. Our own scripts combine them and fit the constants.", "caveats": ["Our PAW files hold the 4f electrons of Sm in the core, as those of a trivalent ion, so its 4f moments and levels are left out unless a method treats that shell by name."]}, "notes": ["The DFT code strained the relaxed crystal in B3LYP. Its stresses aren't corrected for its coarse k-mesh, since we make no such correction for a magnetic insulator."], "values": {"bulk_modulus_in_GPa": 190, "shear_modulus_in_GPa": 100, "Young's_modulus_in_GPa": 256}, "structure": {"cell": {"a": 5.588, "b": 7.701, "c": 5.388}, "sites": [["Sm", "4c", 0.0577, 0.25, 0.4861], ["Cr", "4a", 0, 0, 0], ["O", "4c", 0.4724, 0.25, 0.5922], ["O", "8d", 0.2045, 0.5484, 0.7022]], "relaxed_in": "B3LYP", "starting_structure": "a calculated one from the Materials Project"}, "notes_on_the_results": {"notes": ["Elastic constants in GPa (atoms relaxed under strains of about 1%, x along a and y in the plane of a and b): C₁₁ = 286, C₁₂ = 119, C₁₃ = 150, C₂₂ = 336, C₂₃ = 120, C₃₃ = 316, C₄₄ = 97.1, C₅₅ = 110, C₆₆ = 117.", "A polycrystal, by Hill's mean: bulk modulus 190 GPa, shear modulus 100 GPa, Young's modulus 256 GPa, Poisson's ratio 0.28."]}, "run_times": {"this_calculation": ["B3LYP relaxation in a fixed cell for the elastic constants, 7 runs (20 atoms, 24 k-points, spin-polarised): from 7.0 min (5 steps) to 15 min (6 steps) on 16 vCPUs, summing to 76 min."]}}